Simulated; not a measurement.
{"formula": "KYMgBr6", "space_group": "P-31c", "property": "band gap", "method": {"name": "HSE06, without phonons or spin–orbit coupling, but for the values that name the coupling", "program": "dft"}, "notes": ["The change that spin–orbit coupling makes to the gap is from HSE06 made self-consistent with it."], "values": {"band_gap_eV": 5.51, "gap_type": "indirect", "valence_top_at": "M", "conduction_bottom_at": "Γ", "least_direct_gap_eV": 5.55, "least_direct_gap_at": "Γ", "band_gap_with_spin_orbit_eV": 5.39, "gap_type_with_spin_orbit": "direct", "valence_top_with_spin_orbit_at": "Γ", "least_direct_gap_with_spin_orbit_eV": 5.39}, "structure": {"cell": {"a": 7.066, "c": 13.837}, "sites": [["K", "2b", 0, 0, 0], ["Y", "2c", "1/3", "2/3", 0.25], ["Mg", "2d", "2/3", "1/3", 0.25], ["Br", "12i", 0.0123, 0.3757, 0.6363]], "relaxed_in": "r²SCAN+rVV10", "starting_structure": "a calculated one from the Alexandria database"}, "ground_state": {"method": "r²SCAN+rVV10", "program": "dft", "energy_above_hull_meV_per_atom": 21, "band_gap_eV": 4.76, "magnetic_order": "none"}, "notes_on_the_results": {"on_the_method": {"known_error": "In our tests on ten ionic halides to which it gave 4 to 6 eV, HSE06 was 1.1 to 2.6 eV narrower than the measured band gap."}}, "run_times": {"this_property": ["HSE06 single point with band energies (18 atoms, 12 k-points, bands at 4 k-points): 37 s on 16 vCPUs (Intel Xeon).", "r²SCAN+SOC single point with band energies (18 atoms, 12 k-points, with a search for the band edges over many further k-points): 26 s on 16 vCPUs (Intel Xeon).", "HSE06+SOC single point (18 atoms, 12 k-points): 2.1 min on 16 vCPUs (Intel Xeon).", "r²SCAN single point, 2 runs (18 atoms): 7 s (32 k-points) and 8 s (75 k-points) on 4 vCPUs (AMD EPYC).", "r²SCAN single point with band energies (18 atoms, 32 k-points, bands at 29 k-points): 21 s on 16 vCPUs (Intel Xeon).", "r²SCAN single point with band energies (18 atoms, 32 k-points, bands at 9 k-points): 22 s on 4 vCPUs (Intel Xeon).", "Together these used 58 vCPU-minutes."]}}